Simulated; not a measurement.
{"formula": "ZnIn2Te4", "space_group": "I-4", "property": "barrier to an ion's migration", "of": {"ion": "Te", "charge": -2, "mechanism": "vacancy", "path": "the easiest"}, "method": {"name": "r²SCAN+rVV10 in a supercell, on paths from nudged elastic bands in the learned potential PET-MAD", "program": "The DFT code, with UPET 0.3.1 and ASE 3.30 for the paths", "known_error": "For doubly charged ions in crystals without moments we have compared only four barriers with measurements, which plain r²SCAN missed by 0.1 to 0.3 eV, three of them too low."}, "notes": ["The values leave out spin–orbit coupling.", "The remaining notes are on the crystal's structure and ground state.", "The gap in r²SCAN+rVV10 is typically 20 to 30% too narrow, by our tests.", "With spin–orbit coupling a gap in r²SCAN+rVV10 is usually too narrow, so it needn't be nearer the real one than the gap without."], "values": {"barrier_eV": null}, "structure": {"cell": {"a": 6.157, "c": 12.335}, "sites": [["Zn", "2a", 0, 0, 0], ["In", "2b", 0, 0, 0.5], ["In", "2c", 0, 0.5, 0.25], ["Te", "8g", 0.2134, 0.2648, 0.8676]], "relaxed_in": "r²SCAN+rVV10", "starting_structure": "a calculated one from the Materials Project"}, "ground_state": {"method": "r²SCAN+rVV10", "program": "dft", "energy_above_hull_meV_per_atom": 0, "magnetic_order": "none"}, "notes_on_the_results": {"notes": ["No barrier is given, since with the charge of Te as a simple ion, the vacancy's supercell has no gap left, so either that isn't its charge or the supercell is too small.", "The search ran in the learned potential PET-MAD, in a supercell of 56 atoms that repeats every 12.3 Å, with the crystal's lattice held. The vacancy is made by removing Te²⁻, against a uniform background charge.", "Energies are counted from the vacancy's lowest form, and the potential's values, in the same supercell, are in brackets. Those values and all of the potential's other figures below come from structures that the potential relaxed and DFT didn't. The hops calculated in r²SCAN+rVV10 are one of 4.59 Å, with its saddle at 0.45 eV (1.77); one of 4.47 Å, at 0.63 eV (1.70).", "DFT's steps broke off before they had settled the saddle at 0.63 eV, so that energy is only the last step's, and is no result. The potential's own energies, on structures that it relaxed and DFT didn't, give 1.77 eV in this supercell. DFT has no energy for the saddle that limits the path, so none of its figures counts as a value.", "In the supercell the potential has 1.77 eV for the saddle that limits its own easiest path, and on the same structures, with no atom moved, a second potential, PET-OMat, has 1.76 eV."]}, "run_times": {"this_property": ["The learned potential PET-MAD, relaxations and nudged elastic bands for a vacancy's hops, then single points of the smaller cell in PET-OMat (55 atoms, at least 9 paths, minima and saddles relaxed again with 279 atoms): 57 min on 16 vCPUs (AMD EPYC).", "The learned potential PET-MAD, finite-difference Hessian to precondition DFT's steps, 3 runs (55 atoms): 49 to 50 s each on 4 vCPUs (AMD EPYC), summing to 2.5 min.", "r²SCAN+rVV10 single point, 24 runs (55 atoms, 1 k-point, charged cell): 33 to 44 s each on 4 vCPUs (AMD EPYC), summing to 15 min.", "Together these used 16 vCPU-hours."]}}